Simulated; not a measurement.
{"formula": "CaPtZn", "space_group": "Pnma", "property": "plasma frequency and Fermi velocity", "method": {"name": "r²SCAN", "program": "The DFT code and BoltzTraP2 26.3.1", "known_error": "In our tests on 28 metals, its plasma frequencies missed the measured ones by 13% in the median and were mostly too high, most of all in the magnets Fe and FeSn, at 1.7 and 2.6 times the measured."}, "notes": ["BoltzTraP2 interpolated the bands from 2655 irreducible k-points. The sums over the Fermi surface are at 300 K, without spin–orbit coupling. The plasma frequency is Drude's, unscreened. All electrons are taken to have one mean free path λ, which isn't calculated. Correlations that make electrons heavier are left out."], "structure": {"cell": {"a": 7.079, "b": 4.348, "c": 7.656}, "sites": [["Ca", "4c", 0.0118, 0.25, 0.191], ["Pt", "4c", 0.2881, 0.25, 0.8967], ["Zn", "4c", 0.1625, 0.25, 0.5772]], "relaxed_in": "r²SCAN", "starting_structure": "a calculated one from the Open Quantum Materials Database"}, "values": {"plasma_frequency_eV": 4.72, "rms_fermi_velocity_1e5_m_per_s": 7.27, "resistivity_times_mean_free_path_1e-16_ohm_m2": 16.6, "lowest_plasma_frequency_eV": 4.29, "highest_plasma_frequency_eV": 5.28, "resistivity_times_mean_free_path_along_best_axis_1e-16_ohm_m2": 13.2, "resistivity_times_mean_free_path_along_worst_axis_1e-16_ohm_m2": 19.7}, "ground_state": {"method": "r²SCAN", "program": "dft", "energy_above_hull_meV_per_atom": 0, "magnetic_order": "none"}, "notes_on_the_results": {"notes": ["The plasma frequency is 5.28 eV along b, 4.54 along c and 4.29 along a, with a root mean square of 4.72. On their own k-mesh, these sums have 0.32 states per eV and atom at the Fermi level.", "The resistivity times λ is 13.2 × 10⁻¹⁶ Ω m² along b, 18.4 along c and 19.7 along a, with a harmonic mean of 16.6."]}, "run_times": {"this_property": ["r²SCAN single point with band energies, 11 runs (12 atoms, 180 k-points): from 10 s (bands at 69 k-points) to 31 s (bands at 1,001 k-points) on 16 vCPUs (AMD EPYC), summing to 3.8 min.", "BoltzTraP2, band interpolation and Boltzmann transport, 5 runs (12 atoms, 6 bands): from 6 s (69 irreducible k-points) to 42 s (2,655 irreducible k-points) on 4 vCPUs (AMD EPYC), summing to 72 s.", "Together these used 66 vCPU-minutes."]}}